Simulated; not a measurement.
{"formula": "BiZnVO5", "space_group": "P2_1/c", "property": "effective masses", "method": {"name": "r²SCAN without spin–orbit coupling or phonons, as the bare bands' conductivity masses, averaged over each edge's carriers at 300 K", "program": "The DFT code and BoltzTraP2 26.3.1"}, "notes": ["A carrier's mass is the harmonic mean over directions.", "The distance to the next band is the least at one k-point, among the states within 0.1 eV of the edge.", "Spin–orbit coupling on its heavy atoms can change the masses markedly.", "Coordinates of k are in the reciprocal axes of the conventional cell.", "The remaining notes are on the crystal's structure and ground state.", "With spin–orbit coupling a gap in r²SCAN is usually too narrow, so it needn't be nearer the real one than the gap without."], "caution": "Some of these results are doubtful; see the notes after them.", "structure": {"cell": {"a": 5.266, "b": 11.692, "c": 7.867, "beta": 112.78}, "sites": [["Bi", "4e", 0.0696, 0.0946, 0.1825], ["Zn", "4e", 0.4504, 0.0823, 0.8286], ["V", "4e", 0.1832, 0.6494, 0.9695], ["O", "4e", 0.1589, 0.1729, 0.6358], ["O", "4e", 0.2483, 0.5756, 0.1707], ["O", "4e", 0.2368, 0.0248, 0.9823], ["O", "4e", 0.2936, 0.5692, 0.8252], ["O", "4e", 0.3197, 0.715, 0.51]], "relaxed_in": "r²SCAN", "starting_structure": "a calculated one from the Materials Project"}, "values": {"electron_mass_mₑ": 5.4, "electron_masses_by_direction_mₑ": {"along b": 3.2, "at 16° from c": 5.3, "at 16° from the normal to the bc plane": 19}, "electron_density_of_states_mass_mₑ": 8.0, "effective_density_of_conduction_states_at_300_K_per_cm3": 5.7e+20, "conduction_bottom_at": "near k = (0.32, 0, −0.15)", "distance_to_the_next_conduction_band_eV": 0.0, "hole_mass_mₑ": 3.6, "hole_masses_by_direction_mₑ": {"at 10° from c": 2.1, "along b": 4.2, "at 10° from the normal to the bc plane": 7.9}, "hole_density_of_states_mass_mₑ": 5.2, "effective_density_of_valence_states_at_300_K_per_cm3": 3e+20, "valence_top_at": "near k = (0.46, 0, −0.55)", "distance_to_the_next_valence_band_eV": 0.0}, "ground_state": {"method": "r²SCAN", "program": "dft", "energy_above_hull_meV_per_atom": 11, "magnetic_order": "none"}, "notes_on_the_results": {"notes": ["The remaining notes are on the crystal's structure and ground state.", "Learned potentials relaxed some other structures of this formula and put them higher, and DFT didn't calculate them, so one may still be lower.", "The ground state's band edges weren't searched for again with spin–orbit coupling, so its gap with that may be too wide.", "Without spin–orbit coupling, a wide gap in r²SCAN of an oxide of Bi is typically within about 10% of the measured edge of absorption."], "on_the_method": {"known_error": "We have no test on bands as narrow as its electrons' and holes', whose masses depend strongly on the functional, and whose real carriers often hop as small polarons."}}, "run_times": {"this_property": ["r²SCAN single point with band energies, 6 runs (32 atoms, 24 k-points): from 18 s (bands at 44 k-points) to 87 s (bands at 320 k-points) on 16 vCPUs (AMD EPYC), summing to 5.8 min.", "r²SCAN single point with band energies (32 atoms, 24 k-points, bands at 2 k-points): 14 s on 4 vCPUs (AMD EPYC).", "BoltzTraP2, band interpolation and Boltzmann transport (32 atoms, 14 bands, 656 irreducible k-points): 26 s on 4 vCPUs (AMD EPYC).", "Together these used 95 vCPU-minutes."]}}